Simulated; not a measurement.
{"formula": "CrRh2O6", "space_group": "P4_2/mnm", "property": "magnetic moments under pressure", "method": {"name": "r²SCAN, from cells of slightly less and more volume with the shape and atoms relaxed, at 0 K", "program": "dft", "known_error": "In our tests of r²SCAN on three strongly magnetic metals, the net moment's fall with pressure was within 12% of the measured one in two of them, but three times too small in YFe₂, and in 29 crystals whose d ln m/d ln V was 1 or more, another meta-GGA found no magnetic order in half, and typically differed by a factor of two in the rest."}, "notes": ["The remaining notes are on the crystal's structure and ground state.", "Without a U, r²SCAN can turn an insulating oxide or halide with moments into a metal.", "r²SCAN can give a metal moments that are too large, or that the real one lacks, and can choose the wrong order."], "caution": "The crystal's structure or ground state is in some doubt; see the notes after the results.", "structure": {"cell": {"a": 4.468, "c": 9.085}, "sites": [["Cr", "2a", 0, 0, 0], ["Rh", "4e", 0, 0, 0.3324], ["O", "4f", 0.2996, 0.2996, 0], ["O", "8j", 0.3076, 0.3076, 0.3383]], "relaxed_in": "r²SCAN", "starting_structure": "a guess, made by putting other elements into another crystal's structure, and relaxing or resizing it with learned potentials"}, "values": {"log_moment_slope_with_log_volume": 1.93, "hydrostatic_bulk_modulus_GPa": 250}, "ground_state": {"method": "r²SCAN", "program": "dft", "energy_above_hull_meV_per_atom": 0, "magnetic_order": "ferrimagnetic"}, "notes_on_the_results": {"notes": ["With 2% less and more volume (steps of 0.02 in ln V), and the shape and atoms relaxed, in the same magnetic order, the pressure changes by +5.23 and −4.76 GPa, which is a bulk modulus of 250 GPa. Each 1% of volume changes a by 0.39% and c by 0.21%.", "The integral of the spin density's size, which is 0.48 μB per atom, changes by −4.08% when squeezed and by +3.62% when stretched, so d ln m/d ln V is 1.93. The net moment changes by +0.074 and −0.053 μB per formula unit.", "The remaining notes are on the crystal's structure and ground state.", "The ground state leaves out spin–orbit coupling, which is strong on Rh, and can change or remove the moments, and with them the order and any gap."]}, "run_times": {"this_property": ["r²SCAN relaxation in a fixed cell, 5 runs (18 atoms, 486 k-points, spin-polarised): from 18 s (3 steps) to 56 s (2 steps) on 16 vCPUs, summing to 2.5 min."]}}